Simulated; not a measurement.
{"formula": "Yb4O4Se3", "space_group": "C2/m", "property": "Bader charges", "method": {"name": "r²SCAN, with Bader's analysis of the density", "program": "our DFT code", "known_error": "In our tests on over 100 crystals, our DFT code's and VASP's mean charges of an element differed by 0.01 e in the median, and by about 0.3 e at most, in perchlorates, where our DFT code's match a calculation with all the electrons."}, "notes": ["A Bader charge is not an oxidation state: in a salt it's usually smaller, and in an alloy it also counts how the atoms share the space.", "Our own script averages the atoms' charges, and gives any maximum of the density on a bond between two like atoms of a non-metal or metalloid to those atoms.", "Electrons between the atoms, as in an electride, count as an atom's unless the density has a maximum there.", "The values leave out spin–orbit coupling.", "The remaining notes are on the crystal's structure and ground state.", "r²SCAN binds trivalent Yb too weakly, by about 0.6 eV for each Yb atom beyond its usual error, and divalent YbCl₂ by 0.4, in our tests against measurement. It also puts Yb's filled 4f levels too high, which narrows the gap of a compound of divalent Yb or closes it.", "r²SCAN can give a metal moments that are too large, or that the real one lacks, and can choose the wrong order."], "caution": "The crystal's structure or ground state is in some doubt; see the notes after the results.", "structure": {"cell": {"a": 12.769, "b": 3.795, "c": 8.087, "beta": 96.47}, "sites": [["Yb", "4i", 0.326, 0, 0.883], ["Yb", "4i", 0.3354, 0, 0.3965], ["O", "4i", 0.2526, 0, 0.6232], ["O", "4i", 0.265, 0, 0.1302], ["Se", "2a", 0, 0, 0], ["Se", "4i", 0.0104, 0, 0.3338]], "relaxed_in": "r²SCAN", "starting_structure": "a guess, made by putting other elements into another crystal's structure, and relaxing or resizing it with learned potentials"}, "values": {"mean_charges_e": {"Yb": 2.01, "O": -1.4, "Se": -0.81}, "mean_basin_volumes_Å3": {"Yb": 13.5, "O": 13.5, "Se": 28.8}}, "ground_state": {"method": "r²SCAN", "program": "our DFT code", "energy_above_hull_meV_per_atom": 0, "magnetic_order": "ferromagnetic", "kind_of_order_is_decided_in_this_method": false}, "notes_on_the_results": {"notes": ["The remaining notes are on the crystal's structure and ground state.", "The crystal's relaxation began in space group Amm2 with 11 atoms in the primitive cell, and didn't keep that symmetry.", "The magnetic order is undecided, since the lowest states are too close to rank with confidence.", "With an open 4f shell on Yb, the crystal may really have a gap: in our tests r²SCAN left none in NaYbS₂, to which HSE06 gave 2.2 eV."]}, "run_times": {"this_property": ["Our DFT code, r²SCAN single point with Bader charges, with its SCF unconverged (22 atoms, 240 k-points, spin-polarised): 43 min on 16 vCPUs (Intel Xeon).", "Our DFT code, r²SCAN single point with Bader charges (22 atoms, 240 k-points, spin-polarised): 93 min on 32 vCPUs (Intel Xeon).", "Together these used 61 vCPU-hours."]}}